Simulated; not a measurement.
{"material": "amorphous Ge₂₂Te₇₀Se₈", "family": "selector and phase-change alloys", "design": {"base": "Te", "second": "Se", "second_percent": 8, "third": "Ge", "third_percent": 22, "fourth": null, "fourth_percent": 0}, "nominal_atomic_percent": {"Ge": 22.0, "Se": 8.0, "Te": 70.0}, "method": "One cell of this glass, which learned potentials quenched from the melt and DFT then relaxed. One cell's values scatter about the glass's. The melts were cooled under a load, which was chosen to bring six trial glasses near their measured densities. So fast a quench leaves more disorder than a real glass has, and the composition may really crystallise or unmix. VASP then calculated the cells in r²SCAN+rVV10 at one k-point, without spin. A cell counts as relaxed if no force is over 0.15 eV/Å. A learned potential proposes how the ions follow a strain or a field, and directions in which it slides are pinned. That can leave one cell's modulus a fifth too high. The moduli are Voigt's averages, an upper bound. Neighbours are counted within 0.4 Å of the sum of their covalent radii but not across four-membered rings, and their means are over the atoms. The mean bond length averages each kind of bond's median. The formation energy is from the elements' crystals and molecules, whose runs had their own cutoff and k-meshes, with no correction. The electrons' responses are plain r²SCAN's. The spectrum is of independent electrons on a finer mesh, with the empty bands raised by HSE06's shift. Tauc's line is fitted where α is 100,000 to 400,000 per cm. The index is at 1550 nm, from that spectrum alone. The index leaves out the defects' absorption, below the Tauc gap or under 0.25 eV in r²SCAN. A nearly gapless cell's index can be a fifth from the others'.", "check_against_measurements": {"summary": "Against measurements on chalcogenide films and glasses, this method's mean error, and its root-mean-square error in a change, were: density 3% low and 4% (32 cases, and 1 with no value); Young's modulus 14% low and 20% (32 cases); index 7% high and 11% (18 cases); dielectric constant κ 4% high and 24% (8 cases, and 2 with no value); Tauc gap 22% low and 29% (27 cases). Over amorphous materials of all sorts, they were 1% high and 2% for 50 bond lengths, and 1% high and 13% for 53 coordination numbers. Between like materials the Tauc gap did no better than predicting no change. There were too few cases to judge dielectric constant κ. No formation energy or thermal conductivity was compared.", "properties": {"density": {"bar": "met", "least_change_taken_as_resolved": "10%"}, "Young's modulus": {"bar": "missed, with an error in a change of 20%, against a bar of 13% and 44% for predicting no change", "least_change_taken_as_resolved": "22%"}, "refractive index": {"bar": "missed, with an error in a change of 11%, against a bar of 3.5% and 22% for predicting no change", "least_change_taken_as_resolved": "13%"}, "mean bond length": {"bar": "missed, with an error in a change of 2.7% among films, against a bar of 2% and 22% for predicting no change", "least_change_taken_as_resolved": "4%"}, "mean coordination number": {"bar": "missed, with an error in a change of 13% (15% among films), against a bar of 10% and 69% for predicting no change", "least_change_taken_as_resolved": "17%"}}, "failed": {"Tauc gap, between like materials": "an error in a change of 29%, against a bar of 9% and 24% for predicting no change"}}, "atoms_in_the_cell": {"Ge": 22, "Se": 8, "Te": 70}, "density_g_per_cm3": 5.363, "youngs_modulus_gpa": 20.076, "mean_coordination": 2.64, "mean_bond_length_angstrom": 2.706, "formation_energy_ev_per_atom": 0.051, "refractive_index": 4.255, "tauc_gap_ev": 0.697, "bulk_modulus_gpa": 15.674, "shear_modulus_gpa": 7.802, "hse06_gap_between_levels_at_gamma_ev": 0.363, "failures": ["It gave no response to a field. Its gap in r²SCAN is under 0.25 eV, which is too narrow for a finite field."], "structure_from_the_learned_potential": {"cubic_cell_side_angstrom": 15.029, "positions_angstrom": {"Ge": [[5.106, 10.006, 1.3], [1.691, 9.079, 8.81], [9.415, 14.594, 9.988], [8.405, 9.928, 14.83], [5.113, 10.379, 9.105], [9.935, 12.626, 12.96], [0.741, 1.419, 7.502], [0.849, 0.18, 14.467], [13.524, 11.111, 2.461], [11.21, 12.699, 10.136], [14.497, 3.965, 14.438], [1.256, 7.671, 13.688], [7.903, 6.825, 5.061], [1.037, 11.163, 13.849], [10.09, 14.226, 4.74], [4.234, 6.002, 4.181], [11.824, 10.553, 5.58], [0.967, 4.646, 4.237], [2.564, 2.543, 12.259], [13.327, 12.617, 0.5], [13.895, 8.058, 3.717], [9.979, 1.723, 7.258]], "Se": [[8.481, 0.845, 4.104], [9.592, 11.98, 0.185], [3.777, 8.094, 1.037], [10.985, 14.476, 6.885], [9.964, 10.952, 11.246], [2.795, 7.11, 8.037], [2.052, 6.871, 4.421], [7.363, 9.503, 1.9]], "Te": [[7.661, 4.521, 13.839], [0.215, 12.944, 8.107], [6.841, 2.183, 0.043], [1.517, 5.4, 0.175], [13.834, 8.663, 6.29], [5.852, 4.046, 7.376], [8.832, 6.649, 2.649], [8.239, 14.465, 12.363], [4.163, 3.579, 5.178], [11.66, 9.261, 2.968], [3.445, 0.394, 13.568], [8.12, 4.267, 5.598], [5.915, 3.554, 11.662], [4.335, 10.999, 6.703], [5.578, 7.882, 5.341], [11.138, 1.726, 13.891], [3.9, 0.325, 3.244], [3.72, 4.594, 13.358], [6.444, 8.116, 9.314], [14.672, 1.213, 5.155], [14.322, 0.275, 9.319], [10.915, 3.654, 0.95], [13.565, 12.491, 4.65], [4.245, 6.66, 10.065], [8.114, 4.743, 9.604], [5.025, 5.781, 1.685], [8.208, 10.657, 6.508], [3.185, 13.508, 11.475], [7.557, 0.783, 8.485], [9.06, 7.269, 12.074], [9.552, 8.218, 6.611], [5.975, 13.385, 3.492], [2.05, 13.948, 4.81], [12.265, 5.456, 9.875], [13.373, 10.5, 13.746], [9.668, 1.041, 1.634], [12.694, 2.951, 6.088], [1.695, 1.903, 1.468], [0.466, 6.414, 11.405], [5.903, 2.964, 2.556], [11.072, 1.647, 9.862], [9.534, 3.123, 11.822], [10.09, 7.99, 14.535], [10.647, 4.966, 3.909], [0.996, 12.922, 1.005], [13.876, 5.605, 2.857], [4.068, 11.371, 3.234], [14.979, 2.598, 12.259], [5.0, 11.582, 14.269], [14.564, 8.767, 10.297], [6.681, 9.91, 12.848], [0.626, 9.57, 2.48], [12.866, 11.37, 8.541], [10.352, 5.089, 7.866], [9.155, 11.833, 4.173], [3.039, 10.325, 10.643], [14.494, 5.04, 6.549], [6.53, 12.415, 9.829], [6.271, 13.503, 7.236], [13.97, 2.406, 1.466], [12.31, 13.663, 12.377], [3.641, 2.351, 9.904], [2.837, 14.881, 7.332], [1.421, 10.275, 6.501], [13.852, 7.923, 14.951], [12.442, 5.477, 13.876], [11.383, 7.942, 10.579], [11.885, 14.528, 2.865], [1.36, 3.816, 8.336], [0.51, 13.049, 11.999]]}}, "structure_relaxed_by_dft": {"cubic_cell_side_angstrom": 15.119, "positions_angstrom": {"Ge": [[5.067, 10.056, 1.244], [1.711, 9.111, 8.843], [9.493, 14.679, 10.028], [8.381, 9.961, 14.939], [5.173, 10.501, 9.168], [9.917, 12.64, 12.991], [0.803, 1.43, 7.575], [0.725, 0.155, 14.629], [13.536, 11.171, 2.393], [11.169, 12.699, 10.159], [14.561, 4.033, 14.519], [1.252, 7.643, 13.655], [8.019, 6.838, 5.256], [0.918, 11.134, 13.872], [10.268, 14.361, 4.823], [4.291, 6.101, 4.192], [11.84, 10.592, 5.521], [1.071, 4.716, 4.269], [2.535, 2.539, 12.366], [13.354, 12.676, 0.401], [14.053, 8.117, 3.707], [10.174, 1.845, 7.433]], "Se": [[8.579, 0.756, 4.061], [9.6, 12.025, 0.137], [3.839, 8.079, 0.856], [11.276, 14.719, 6.906], [9.862, 10.978, 11.251], [2.835, 7.131, 8.095], [2.109, 6.988, 4.403], [7.324, 9.68, 1.942]], "Te": [[7.626, 4.593, 13.87], [0.166, 13.034, 8.127], [6.669, 2.361, 0.066], [1.544, 5.41, 0.118], [14.012, 8.721, 6.283], [5.92, 3.996, 7.357], [8.905, 6.71, 2.805], [8.318, 14.579, 12.406], [4.116, 3.674, 5.167], [11.747, 9.271, 2.963], [3.332, 0.365, 13.754], [8.168, 4.197, 5.558], [5.958, 3.554, 11.697], [4.445, 11.063, 6.744], [5.648, 7.82, 5.56], [11.251, 2.01, 13.928], [4.204, 0.25, 3.421], [3.727, 4.645, 13.322], [6.523, 8.235, 9.38], [14.845, 1.343, 5.207], [14.467, 0.282, 9.407], [10.907, 3.698, 1.063], [13.617, 12.609, 4.576], [4.322, 6.732, 10.115], [8.052, 4.668, 9.584], [5.238, 5.964, 1.718], [8.391, 10.781, 6.723], [3.113, 13.654, 11.609], [7.738, 0.739, 8.444], [9.048, 7.428, 12.121], [9.702, 8.277, 6.781], [5.964, 13.192, 3.533], [2.142, 14.145, 4.83], [12.239, 5.553, 9.969], [13.339, 10.481, 13.765], [9.781, 1.086, 1.676], [12.921, 3.071, 6.263], [1.595, 1.752, 1.563], [0.376, 6.42, 11.413], [6.133, 3.148, 2.649], [11.22, 1.614, 10.047], [9.487, 3.095, 11.82], [9.931, 7.895, 14.694], [10.749, 5.017, 4.012], [0.923, 12.894, 0.957], [14.01, 5.638, 2.895], [3.934, 11.312, 3.194], [15.036, 2.627, 12.353], [5.037, 11.617, 14.31], [14.676, 8.844, 10.355], [6.708, 9.876, 12.924], [0.61, 9.692, 2.401], [12.811, 11.468, 8.55], [10.388, 5.13, 7.933], [9.349, 11.915, 4.362], [3.046, 10.431, 10.632], [14.757, 5.145, 6.629], [6.516, 12.646, 9.757], [6.243, 13.48, 7.07], [14.028, 2.49, 1.475], [12.3, 13.631, 12.393], [3.634, 2.201, 10.04], [2.788, 14.802, 7.458], [1.383, 10.332, 6.523], [13.971, 7.933, 15.092], [12.528, 5.642, 14.028], [11.414, 8.068, 10.692], [12.031, 14.568, 2.902], [1.578, 3.779, 8.436], [0.455, 13.051, 12.048]]}}, "run_times": ["melt and quench on a learned NEP in LAMMPS, and an anneal on PET-MAD-S 1.6, 6 runs (100 atoms): 876 to 1,317 s each on 4 vCPUs (AMD EPYC).", "r²SCAN+rVV10 relaxation in VASP, 6 runs (100 atoms): 559 to 3,362 s each on 16 vCPUs (AMD EPYC, Intel Xeon).", "r²SCAN response to a field in VASP, 2 runs (100 atoms): 2,641 to 7,321 s each on 16 vCPUs (AMD EPYC, Intel Xeon).", "r²SCAN+rVV10 force constants in VASP, 2 runs (100 atoms): 724 to 790 s each on 16 vCPUs (AMD EPYC, Intel Xeon).", "r²SCAN+rVV10 elastic constants in VASP, 6 runs (100 atoms): 749 to 2,024 s each on 16 vCPUs (AMD EPYC, Intel Xeon).", "HSE06 levels in VASP, 4 runs (100 atoms): 170 to 327 s each on 16 vCPUs (AMD EPYC, Intel Xeon).", "r²SCAN optical spectrum in VASP, 4 runs (100 atoms): 660 to 1,162 s each on 16 vCPUs (AMD EPYC).", "r²SCAN response to a field in VASP, with no result, 2 runs: 168 to 171 s each on 16 vCPUs (AMD EPYC)."]}